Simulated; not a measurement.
{"formula": "Ba3ZrNb4O15", "space_group": "P4bm", "property": "relaxed structure and formation energy", "method": {"name": "r²SCAN", "program": "dft", "known_error": "On oxides and halides in our tests, it missed measured formation enthalpies by 0.07 eV per atom and volumes by 1% on average. Its competing phases and elements may have used any of our builds. Put on one zero, their energies agreed within 0.13 meV per atom in nine of ten, but about one magnetic run in fifty ended in another state."}, "notes": ["A learned potential took the relaxation's first steps, and DFT finished it. No distortion of lower symmetry was looked for, except any that an order of spins or orbitals brings, so the crystal may be unstable against one.", "The hull is built from a list of measured and predicted phases of these elements, in the same method. Most of those were relaxed by a learned potential and then loosely by DFT, which in a few left the potential's cell as it was.", "In our tests the cohesive energies of 22 transition metals missed by 0.4 eV per atom on average, and a compound carries its elements' errors in proportion.", "A label such as Ba1 counts that element's sites, in the structure's order.", "The formation energy is relative to bcc Ba, ω-Zr (lower in r²SCAN than its usual form), bcc Nb and O₂ molecules.", "Our list of phases has no other structure of this formula, so none was compared.", "The relaxed crystal is itself among the listed phases, one from the Materials Project.", "The gap in r²SCAN is typically 20 to 30% too narrow, by our tests."], "values": {"formation_energy_eV_per_atom": -3.203, "energy_above_hull_meV_per_atom": 30, "cohesive_energy_eV_per_atom": 6.69, "band_gap_eV": 2.67, "gap_is_direct": true, "least_direct_gap_eV": 2.67, "density_g_per_cm3": 5.67, "volume_Å3_per_atom": 14.21, "magnetic_order": "none", "dimensions_of_bonding": 3, "is_polar": true, "nearest_neighbours_Å": {"Nb–O": 1.86, "Zr–O": 2.03, "Ba–O": 2.75}, "neighbours": {"Ba1": "12 O (4 at 2.75, 4 at 2.80 and 4 at 2.88 Å) [BaO₁₂ cuboctahedron]", "Ba2": "15 O at 2.80 to 3.53 Å", "Zr": "6 O (1 at 2.03, 1 at 2.04 and 4 at 2.10 Å) [ZrO₆ octahedron, angles 82 to 98°]", "Nb": "6 O at 1.86 to 2.22 Å [NbO₆ octahedron, uneven bonds, angles 82 to 99°]", "O1": "2 Zr at 2.03 and 2.04 Å (180° apart) and 2 Ba at 3.02 Å", "O2": "2 Nb at 2.01 Å (140° apart) and 2 Ba at 2.83 and 2.92 Å", "O3": "1 Nb at 1.90 Å, 1 Zr at 2.10 Å (Nb–O–Zr 140°) and 2 Ba at 2.80 and 2.91 Å", "O4": "2 Nb at 2.01 and 2.06 Å (169° apart) and 4 Ba (2 at 2.75 to 2.88 and 2 at 3.40 to 3.48 Å)", "O5": "2 Nb at 1.86 and 2.22 Å (174° apart) and 2 Ba at 2.80 and 3.22 Å"}, "shortest_distances_of_other_pairs_Å": {"Ba–Nb": 3.47, "Ba–Zr": 3.61, "Zr–Nb": 3.76, "Nb–Nb": 3.78}, "lowest_mixture_of_other_formulas": [{"formula": "BaNb2O6", "space_group": "P2_1/c", "share_of_atoms": 0.522, "formation_energy_eV_per_atom": -3.121, "structure_is_from": "the Materials Project"}, {"formula": "Ba5Nb4O15", "space_group": "P-3m1", "share_of_atoms": 0.348, "formation_energy_eV_per_atom": -3.21, "structure_is_from": "the Materials Project"}, {"formula": "ZrO2", "space_group": "P2_1/c", "share_of_atoms": 0.13, "formation_energy_eV_per_atom": -3.742, "structure_is_from": "the Materials Project"}], "energy_above_that_mixture_meV_per_atom": 30}, "structure": {"cell": {"a": 12.666, "c": 4.074}, "sites": [["Ba", "2a", 0, 0, 0], ["Ba", "4c", 0.1686, 0.6686, -0.0066], ["Zr", "2b", 0.5, 0, 0.479], ["Nb", "8d", 0.0758, 0.2134, 0.5195], ["O", "2b", 0.5, 0, 0.9774], ["O", "4c", 0.2821, 0.7821, 0.4782], ["O", "8d", 0.0109, 0.665, 0.4753], ["O", "8d", 0.0675, 0.8628, 0.4783], ["O", "8d", 0.0803, 0.2059, 0.9751]], "relaxed_in": "r²SCAN", "before_relaxation": {"source": "a calculated one from the Materials Project", "space_group": "P4bm", "cell": {"a": 12.843, "c": 4.151}, "sites": [["Ba", "2a", 0, 0, 0], ["Ba", "4c", 0.1694, 0.6694, 0.0021], ["Zr", "2b", 0.5, 0, 0.4824], ["Nb", "8d", 0.0759, 0.2127, 0.5198], ["O", "2b", 0.5, 0, 0.9774], ["O", "4c", 0.2813, 0.7813, 0.4734], ["O", "8d", 0.0107, 0.6651, 0.4737], ["O", "8d", 0.0663, 0.8632, 0.4727], ["O", "8d", 0.0815, 0.2044, 0.9715]]}}, "notes_on_the_results": {"notes": ["Through its 12 O, Ba1 shares faces with 6 Ba and 8 Nb, and corners with 8 Ba. Through its 15 O, Ba2 shares faces with 4 Ba, 2 Zr and 8 Nb, and corners with 9 Ba. Through its 6 O, Zr shares faces with 4 Ba, and corners with 2 Zr (Zr–O–Zr 180°) and 4 Nb. Through its 6 O, Nb shares faces with 6 Ba, and corners with 1 Zr and 5 Nb (Nb–O–Nb 140 to 174°).", "No moments survive from a start with parallel spins.", "The band gap is direct, at a point near k = (0.25, 0.08, 0). The valence bands are as high at Γ, to within 0.01 eV. Here k is in the reciprocal axes of the conventional cell."]}, "run_times": {"relaxation_and_ground_state": ["The learned potential PET-MAD, first guess at the structure, which DFT may not use (46 atoms): 20 s on 4 vCPUs (AMD EPYC).", "r²SCAN single point (46 atoms, 16 k-points, spin-polarised): 60 s on 4 vCPUs (Intel Xeon).", "r²SCAN single point (46 atoms, 81 k-points): 23 s on 16 vCPUs (AMD EPYC).", "r²SCAN relaxation (46 atoms, 16 k-points, 6 steps): 20 s on 16 vCPUs (AMD EPYC).", "r²SCAN single point with band energies, 2 runs (46 atoms, 16 k-points): 22 s (bands at 12 k-points) and 25 s (bands at 25 k-points) on 16 vCPUs (AMD EPYC).", "Together these used 29 vCPU-minutes."]}}